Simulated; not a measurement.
{"series": "On β-PbF₂(111), one Pb atom takes one H after another", "what_changes": "their number", "about": "These values are gathered from the members' own records, and the series may have further members that aren't given here. A pair of members is compared in the methods that have both. The methods disagree on it if two put it in opposite orders, each by more than any stated margin, and it's otherwise too close to tell if one is within that margin. Signs are counted likewise. A percentage is null where the mean size is within the margin. Agreement between methods doesn't show that they're right.", "quantities": [{"quantity": "the energy to take up the last ligand from its acid, in eV", "methods_and_checks": ["A model of a step in thermal atomic layer etching. Materials and reagents are varied systematically, so this pair needn't be a known or workable etch. Each value is the energy of its equation's right side less the left, so a large positive one is a very unfavourable step. What isn't in square brackets is a gas. Each gas is the one written molecule, though some would condense or form dimers, as those of Al and Ga do strongly. Plane-wave PAW DFT, with no zero-point terms. Learned potentials proposed the structures, r²SCAN+rVV10 converged them, and any other method is a single point on those. RPBE has no dispersion term, so can put a state that dispersion binds, as it does a large adsorbed molecule, far too high. This sort missed our check against the temperatures at which chlorosilanes and TiCl₄ begin to etch fluoride powders, which tests only an order. Over 17 cases, the energy of an atom's whole removal from one flat face in r²SCAN+rVV10 put 28 of 38 like pairs (74%) in the measured order, where the mark was 75% and chance gives 50%. Those cases rest on seven slabs, and no other ligand or sort of surface was tested. With two or more ligands on the atom, one search alone can miss a far lower form. "], "members": [{"member": "1", "note": "[surface] + H₂ → [Pb with 1 H] + HF. With 1 H, 1 H lies under the surface, and no way there was calculated. So that state's energy isn't that of binding on top. With 1 H, 1 of the surface's own F has gone to a new site, and that state's energy includes this, on which the methods can differ much. With a first anionic ligand this site rebuilds locally, which in three cases gained only 0.1 to 0.2 eV in r²SCAN+rVV10. The other methods probably differ mostly over that, and not over the exchange. The vacancy rebuilds likewise. The whole face can rebuild to a lower form. Its own record lists a doubt.", "r²SCAN+rVV10": 1.54, "HSE06-D3(BJ)": 1.59, "rev-vdW-DF2": 2.02, "RPBE": 2.36, "ωB97M-V": 1.53}, {"member": "2", "note": "[Pb with 1 H] + H₂ → [Pb with 2 H] + HF. With 1 H, 1 H lies under the surface, and no way there was calculated. So that state's energy isn't that of binding on top. With 1 H, 1 of the surface's own F has gone to a new site, and that state's energy includes this, on which the methods can differ much. With 2 H, 1 H lies under the surface, and no way there was calculated. So that state's energy isn't that of binding on top. With 2 H, 2 of the surface's own F have gone to new sites, and that state's energy includes this, on which the methods can differ much. By a learned potential, the surface with 2 H on its Pb atom and 2 F fewer is metastable by about 1.4 eV. With a first anionic ligand this site rebuilds locally, which in three cases gained only 0.1 to 0.2 eV in r²SCAN+rVV10. The other methods probably differ mostly over that, and not over the exchange. The vacancy rebuilds likewise. The whole face can rebuild to a lower form. Its own record lists a doubt.", "r²SCAN+rVV10": 1.71, "HSE06-D3(BJ)": 1.41, "rev-vdW-DF2": 1.63, "RPBE": 1.41, "ωB97M-V": 1.65}], "agreement": {"margin": 0.03, "all methods but RPBE": {"on_each_member's_sign": {"agree": 2, "disagree": 0}, "on_each_pair's_order": {"agree": 0, "disagree": 1}}, "all methods": {"on_each_member's_sign": {"agree": 2, "disagree": 0}, "on_each_pair's_order": {"agree": 0, "disagree": 1}}, "HSE06-D3(BJ) against r²SCAN+rVV10": {"on_each_member's_sign": {"agree": 2, "disagree": 0}, "on_each_pair's_order": {"agree": 0, "disagree": 1}, "mean_difference": -0.125, "mean_absolute_difference_as_percent_of_the_mean_size": 10.8, "mean_absolute_difference_in_changes_between_members_as_percent_of_their_mean_size": 205.9}, "rev-vdW-DF2 against r²SCAN+rVV10": {"on_each_member's_sign": {"agree": 2, "disagree": 0}, "on_each_pair's_order": {"agree": 0, "disagree": 1}, "mean_difference": 0.2, "mean_absolute_difference_as_percent_of_the_mean_size": 17.2, "mean_absolute_difference_in_changes_between_members_as_percent_of_their_mean_size": 329.4}, "ωB97M-V against r²SCAN+rVV10": {"on_each_member's_sign": {"agree": 2, "disagree": 0}, "on_each_pair's_order": {"agree": 1, "disagree": 0}, "mean_difference": -0.035, "mean_absolute_difference_as_percent_of_the_mean_size": 2.2, "mean_absolute_difference_in_changes_between_members_as_percent_of_their_mean_size": 29.4}, "RPBE against r²SCAN+rVV10": {"on_each_member's_sign": {"agree": 2, "disagree": 0}, "on_each_pair's_order": {"agree": 0, "disagree": 1}, "mean_difference": 0.26, "mean_absolute_difference_as_percent_of_the_mean_size": 34.5, "mean_absolute_difference_in_changes_between_members_as_percent_of_their_mean_size": 658.8}}}, {"quantity": "the energy for the atom to leave with its ligands, in eV", "methods_and_checks": ["A model of a step in thermal atomic layer etching. Materials and reagents are varied systematically, so this pair needn't be a known or workable etch. Each value is the energy of its equation's right side less the left, so a large positive one is a very unfavourable step. What isn't in square brackets is a gas. Each gas is the one written molecule, though some would condense or form dimers, as those of Al and Ga do strongly. Plane-wave PAW DFT, with no zero-point terms. Learned potentials proposed the structures, r²SCAN+rVV10 converged them, and any other method is a single point on those. RPBE has no dispersion term, so can put a state that dispersion binds, as it does a large adsorbed molecule, far too high. This sort missed our check against the temperatures at which chlorosilanes and TiCl₄ begin to etch fluoride powders, which tests only an order. Over 17 cases, the energy of an atom's whole removal from one flat face in r²SCAN+rVV10 put 28 of 38 like pairs (74%) in the measured order, where the mark was 75% and chance gives 50%. Those cases rest on seven slabs, and no other ligand or sort of surface was tested. With two or more ligands on the atom, one search alone can miss a far lower form. "], "members": [{"member": "1", "note": "[Pb with 1 H] → [vacancy] + PbHF. With 1 H, 1 H lies under the surface, and no way there was calculated. So that state's energy isn't that of binding on top. With 1 H, 1 of the surface's own F has gone to a new site, and that state's energy includes this, on which the methods can differ much. With a first anionic ligand this site rebuilds locally, which in three cases gained only 0.1 to 0.2 eV in r²SCAN+rVV10. The other methods probably differ mostly over that, and not over the exchange. The vacancy rebuilds likewise. The whole face can rebuild to a lower form. Its own record lists a doubt.", "r²SCAN+rVV10": 2.56, "HSE06-D3(BJ)": 2.66, "rev-vdW-DF2": 2.55, "RPBE": 1.76, "ωB97M-V": 2.48}, {"member": "2", "note": "[Pb with 2 H] → [vacancy] + PbH₂. With 2 H, 1 H lies under the surface, and no way there was calculated. So that state's energy isn't that of binding on top. With 2 H, 2 of the surface's own F have gone to new sites, and that state's energy includes this, on which the methods can differ much. By a learned potential, the surface with 2 H on its Pb atom and 2 F fewer is metastable by about 1.4 eV. With a first anionic ligand this site rebuilds locally, which in three cases gained only 0.1 to 0.2 eV in r²SCAN+rVV10. The other methods probably differ mostly over that, and not over the exchange. The vacancy rebuilds likewise. The whole face can rebuild to a lower form. Its own record lists a doubt.", "r²SCAN+rVV10": 1.77, "HSE06-D3(BJ)": 1.97, "rev-vdW-DF2": 1.88, "RPBE": 1.26, "ωB97M-V": 1.62}], "agreement": {"margin": 0.03, "all methods but RPBE": {"on_each_member's_sign": {"agree": 2, "disagree": 0}, "on_each_pair's_order": {"agree": 1, "disagree": 0}}, "all methods": {"on_each_member's_sign": {"agree": 2, "disagree": 0}, "on_each_pair's_order": {"agree": 1, "disagree": 0}}, "HSE06-D3(BJ) against r²SCAN+rVV10": {"on_each_member's_sign": {"agree": 2, "disagree": 0}, "on_each_pair's_order": {"agree": 1, "disagree": 0}, "mean_difference": 0.15, "mean_absolute_difference_as_percent_of_the_mean_size": 6.9, "mean_absolute_difference_in_changes_between_members_as_percent_of_their_mean_size": 12.7}, "rev-vdW-DF2 against r²SCAN+rVV10": {"on_each_member's_sign": {"agree": 2, "disagree": 0}, "on_each_pair's_order": {"agree": 1, "disagree": 0}, "mean_difference": 0.05, "mean_absolute_difference_as_percent_of_the_mean_size": 2.8, "mean_absolute_difference_in_changes_between_members_as_percent_of_their_mean_size": 15.2}, "ωB97M-V against r²SCAN+rVV10": {"on_each_member's_sign": {"agree": 2, "disagree": 0}, "on_each_pair's_order": {"agree": 1, "disagree": 0}, "mean_difference": -0.115, "mean_absolute_difference_as_percent_of_the_mean_size": 5.3, "mean_absolute_difference_in_changes_between_members_as_percent_of_their_mean_size": 8.9}, "RPBE against r²SCAN+rVV10": {"on_each_member's_sign": {"agree": 2, "disagree": 0}, "on_each_pair's_order": {"agree": 1, "disagree": 0}, "mean_difference": -0.655, "mean_absolute_difference_as_percent_of_the_mean_size": 30.3, "mean_absolute_difference_in_changes_between_members_as_percent_of_their_mean_size": 36.7}}}, {"quantity": "the energy of the whole removal from this site, in eV", "methods_and_checks": ["A model of a step in thermal atomic layer etching. Materials and reagents are varied systematically, so this pair needn't be a known or workable etch. Each value is the energy of its equation's right side less the left, so a large positive one is a very unfavourable step. What isn't in square brackets is a gas. Each gas is the one written molecule, though some would condense or form dimers, as those of Al and Ga do strongly. Plane-wave PAW DFT, with no zero-point terms. Learned potentials proposed the structures, r²SCAN+rVV10 converged them, and any other method is a single point on those. RPBE has no dispersion term, so can put a state that dispersion binds, as it does a large adsorbed molecule, far too high. This sort missed our check against the temperatures at which chlorosilanes and TiCl₄ begin to etch fluoride powders, which tests only an order. Over 17 cases, the energy of an atom's whole removal from one flat face in r²SCAN+rVV10 put 28 of 38 like pairs (74%) in the measured order, where the mark was 75% and chance gives 50%. Those cases rest on seven slabs, and no other ligand or sort of surface was tested. With two or more ligands on the atom, one search alone can miss a far lower form. "], "members": [{"member": "1", "note": "[surface] + H₂ → [vacancy] + PbHF + HF. With a first anionic ligand this site rebuilds locally, which in three cases gained only 0.1 to 0.2 eV in r²SCAN+rVV10. The other methods probably differ mostly over that, and not over the exchange. The vacancy rebuilds likewise. The whole face can rebuild to a lower form. Its own record lists a doubt.", "r²SCAN+rVV10": 4.1, "HSE06-D3(BJ)": 4.25, "rev-vdW-DF2": 4.57, "RPBE": 4.12, "ωB97M-V": 4.0}, {"member": "2", "note": "[surface] + 2 H₂ → [vacancy] + PbH₂ + 2 HF. With a first anionic ligand this site rebuilds locally, which in three cases gained only 0.1 to 0.2 eV in r²SCAN+rVV10. The other methods probably differ mostly over that, and not over the exchange. The vacancy rebuilds likewise. The whole face can rebuild to a lower form. Its own record lists a doubt.", "r²SCAN+rVV10": 5.03, "HSE06-D3(BJ)": 4.98, "rev-vdW-DF2": 5.53, "RPBE": 5.03, "ωB97M-V": 4.8}], "agreement": {"margin": 0.03, "all methods but RPBE": {"on_each_member's_sign": {"agree": 2, "disagree": 0}, "on_each_pair's_order": {"agree": 1, "disagree": 0}}, "all methods": {"on_each_member's_sign": {"agree": 2, "disagree": 0}, "on_each_pair's_order": {"agree": 1, "disagree": 0}}, "HSE06-D3(BJ) against r²SCAN+rVV10": {"on_each_member's_sign": {"agree": 2, "disagree": 0}, "on_each_pair's_order": {"agree": 1, "disagree": 0}, "mean_difference": 0.05, "mean_absolute_difference_as_percent_of_the_mean_size": 2.2, "mean_absolute_difference_in_changes_between_members_as_percent_of_their_mean_size": 21.5}, "rev-vdW-DF2 against r²SCAN+rVV10": {"on_each_member's_sign": {"agree": 2, "disagree": 0}, "on_each_pair's_order": {"agree": 1, "disagree": 0}, "mean_difference": 0.485, "mean_absolute_difference_as_percent_of_the_mean_size": 10.6, "mean_absolute_difference_in_changes_between_members_as_percent_of_their_mean_size": 3.2}, "ωB97M-V against r²SCAN+rVV10": {"on_each_member's_sign": {"agree": 2, "disagree": 0}, "on_each_pair's_order": {"agree": 1, "disagree": 0}, "mean_difference": -0.165, "mean_absolute_difference_as_percent_of_the_mean_size": 3.6, "mean_absolute_difference_in_changes_between_members_as_percent_of_their_mean_size": 14.0}, "RPBE against r²SCAN+rVV10": {"on_each_member's_sign": {"agree": 2, "disagree": 0}, "on_each_pair's_order": {"agree": 1, "disagree": 0}, "mean_difference": 0.01, "mean_absolute_difference_as_percent_of_the_mean_size": 0.2, "mean_absolute_difference_in_changes_between_members_as_percent_of_their_mean_size": 2.2}}}, {"quantity": "the energy of the whole removal from the bulk crystal, in eV", "methods_and_checks": ["A model of a step in thermal atomic layer etching. Materials and reagents are varied systematically, so this pair needn't be a known or workable etch. Each value is the energy of its equation's right side less the left, so a large positive one is a very unfavourable step. What isn't in square brackets is a gas. Each gas is the one written molecule, though some would condense or form dimers, as those of Al and Ga do strongly. Plane-wave PAW DFT, with no zero-point terms. Learned potentials proposed the structures, r²SCAN+rVV10 converged them, and any other method is a single point on those. RPBE has no dispersion term, so can put a state that dispersion binds, as it does a large adsorbed molecule, far too high. This sort missed our check against the temperatures at which chlorosilanes and TiCl₄ begin to etch fluoride powders, which tests only an order. Over 17 cases, the energy of an atom's whole removal from one flat face in r²SCAN+rVV10 put 28 of 38 like pairs (74%) in the measured order, where the mark was 75% and chance gives 50%. Those cases rest on seven slabs, and no other ligand or sort of surface was tested. With two or more ligands on the atom, one search alone can miss a far lower form. "], "members": [{"member": "1", "note": "[Pb's share of the crystal] + H₂ → PbHF + HF. Its own record lists a doubt.", "r²SCAN+rVV10": 3.83, "HSE06-D3(BJ)": 3.51, "rev-vdW-DF2": 3.54, "RPBE": 2.59, "ωB97M-V": 3.63}, {"member": "2", "note": "[Pb's share of the crystal] + 2 H₂ → PbH₂ + 2 HF. Its own record lists a doubt.", "r²SCAN+rVV10": 4.76, "HSE06-D3(BJ)": 4.23, "rev-vdW-DF2": 4.51, "RPBE": 3.49, "ωB97M-V": 4.43}], "agreement": {"margin": 0.03, "all methods but RPBE": {"on_each_member's_sign": {"agree": 2, "disagree": 0}, "on_each_pair's_order": {"agree": 1, "disagree": 0}}, "all methods": {"on_each_member's_sign": {"agree": 2, "disagree": 0}, "on_each_pair's_order": {"agree": 1, "disagree": 0}}, "HSE06-D3(BJ) against r²SCAN+rVV10": {"on_each_member's_sign": {"agree": 2, "disagree": 0}, "on_each_pair's_order": {"agree": 1, "disagree": 0}, "mean_difference": -0.425, "mean_absolute_difference_as_percent_of_the_mean_size": 9.9, "mean_absolute_difference_in_changes_between_members_as_percent_of_their_mean_size": 22.6}, "rev-vdW-DF2 against r²SCAN+rVV10": {"on_each_member's_sign": {"agree": 2, "disagree": 0}, "on_each_pair's_order": {"agree": 1, "disagree": 0}, "mean_difference": -0.27, "mean_absolute_difference_as_percent_of_the_mean_size": 6.3, "mean_absolute_difference_in_changes_between_members_as_percent_of_their_mean_size": 4.3}, "ωB97M-V against r²SCAN+rVV10": {"on_each_member's_sign": {"agree": 2, "disagree": 0}, "on_each_pair's_order": {"agree": 1, "disagree": 0}, "mean_difference": -0.265, "mean_absolute_difference_as_percent_of_the_mean_size": 6.2, "mean_absolute_difference_in_changes_between_members_as_percent_of_their_mean_size": 14.0}, "RPBE against r²SCAN+rVV10": {"on_each_member's_sign": {"agree": 2, "disagree": 0}, "on_each_pair's_order": {"agree": 1, "disagree": 0}, "mean_difference": -1.25, "mean_absolute_difference_as_percent_of_the_mean_size": 29.2, "mean_absolute_difference_in_changes_between_members_as_percent_of_their_mean_size": 3.2}}}, {"quantity": "the energy of the whole removal from this site by that reagent, in eV", "methods_and_checks": ["A model of a step in thermal atomic layer etching. Materials and reagents are varied systematically, so this pair needn't be a known or workable etch. Each value is the energy of its equation's right side less the left, so a large positive one is a very unfavourable step. What isn't in square brackets is a gas. Each gas is the one written molecule, though some would condense or form dimers, as those of Al and Ga do strongly. Plane-wave PAW DFT, with no zero-point terms. Learned potentials proposed the structures, r²SCAN+rVV10 converged them, and any other method is a single point on those. RPBE has no dispersion term, so can put a state that dispersion binds, as it does a large adsorbed molecule, far too high. This sort missed our check against the temperatures at which chlorosilanes and TiCl₄ begin to etch fluoride powders, which tests only an order. Over 17 cases, the energy of an atom's whole removal from one flat face in r²SCAN+rVV10 put 28 of 38 like pairs (74%) in the measured order, where the mark was 75% and chance gives 50%. Those cases rest on seven slabs, and no other ligand or sort of surface was tested. With two or more ligands on the atom, one search alone can miss a far lower form. "], "members": [{"member": "1", "note": "[surface] + SiH₄ → [vacancy] + PbHF + SiH₃F. With a first anionic ligand this site rebuilds locally, which in three cases gained only 0.1 to 0.2 eV in r²SCAN+rVV10. The other methods probably differ mostly over that, and not over the exchange. The vacancy rebuilds likewise. The whole face can rebuild to a lower form. Its own record lists a doubt.", "r²SCAN+rVV10": 2.94, "HSE06-D3(BJ)": 3.25, "rev-vdW-DF2": 3.47, "RPBE": 3.15, "ωB97M-V": 2.9}, {"member": "2", "note": "[surface] + 2 SiH₄ → [vacancy] + PbH₂ + 2 SiH₃F. With a first anionic ligand this site rebuilds locally, which in three cases gained only 0.1 to 0.2 eV in r²SCAN+rVV10. The other methods probably differ mostly over that, and not over the exchange. The vacancy rebuilds likewise. The whole face can rebuild to a lower form. Its own record lists a doubt.", "r²SCAN+rVV10": 2.71, "HSE06-D3(BJ)": 2.98, "rev-vdW-DF2": 3.33, "RPBE": 3.08, "ωB97M-V": 2.59}], "agreement": {"margin": 0.03, "all methods but RPBE": {"on_each_member's_sign": {"agree": 2, "disagree": 0}, "on_each_pair's_order": {"agree": 1, "disagree": 0}}, "all methods": {"on_each_member's_sign": {"agree": 2, "disagree": 0}, "on_each_pair's_order": {"agree": 1, "disagree": 0}}, "HSE06-D3(BJ) against r²SCAN+rVV10": {"on_each_member's_sign": {"agree": 2, "disagree": 0}, "on_each_pair's_order": {"agree": 1, "disagree": 0}, "mean_difference": 0.29, "mean_absolute_difference_as_percent_of_the_mean_size": 10.3, "mean_absolute_difference_in_changes_between_members_as_percent_of_their_mean_size": 17.4}, "rev-vdW-DF2 against r²SCAN+rVV10": {"on_each_member's_sign": {"agree": 2, "disagree": 0}, "on_each_pair's_order": {"agree": 1, "disagree": 0}, "mean_difference": 0.575, "mean_absolute_difference_as_percent_of_the_mean_size": 20.4, "mean_absolute_difference_in_changes_between_members_as_percent_of_their_mean_size": 39.1}, "ωB97M-V against r²SCAN+rVV10": {"on_each_member's_sign": {"agree": 2, "disagree": 0}, "on_each_pair's_order": {"agree": 1, "disagree": 0}, "mean_difference": -0.08, "mean_absolute_difference_as_percent_of_the_mean_size": 2.8, "mean_absolute_difference_in_changes_between_members_as_percent_of_their_mean_size": 34.8}, "RPBE against r²SCAN+rVV10": {"on_each_member's_sign": {"agree": 2, "disagree": 0}, "on_each_pair's_order": {"agree": 1, "disagree": 0}, "mean_difference": 0.29, "mean_absolute_difference_as_percent_of_the_mean_size": 10.3, "mean_absolute_difference_in_changes_between_members_as_percent_of_their_mean_size": 69.6}}}]}